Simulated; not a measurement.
{"material": "amorphous Ti₇₀Zr₂₂Cu₈", "family": "amorphous metals", "design": {"base": "Ti", "second": "Zr", "second_percent": 22, "third": "Cu", "third_percent": 8, "fourth": null, "fourth_percent": 0}, "nominal_atomic_percent": {"Cu": 8.0, "Ti": 70.0, "Zr": 22.0}, "method": "One cell of this glass, which learned potentials quenched from the melt and DFT then relaxed. One cell's values scatter about the glass's. So fast a quench leaves more disorder than a real glass has, and the composition may really crystallise or unmix. VASP then calculated the cells in r²SCAN at one k-point, without spin. A cell counts as relaxed if no force is over 0.15 eV/Å. For the moduli, our DFT code relaxed the atoms of this cell further, to a tolerance of 0.01 eV/Å, in r²SCAN at one k-point, at VASP's volume and with spin treated as in VASP. No atom moved by more than 0.06 Å. Our DFT code then relaxed the atoms again under each of six strains, at ±1%. A cell gives no moduli if an atom then moves by over 0.15 Å. One k-point is coarse for a metal, so a finer mesh could move the moduli either way. The moduli are Voigt's averages, an upper bound. Neighbours are counted within the mean of their solid-angle shells, and their means are over the atoms. The mean bond length averages each kind of bond's median. The formation energy is from the elements' crystals and molecules, whose runs had their own cutoff and k-meshes, with no correction.", "check_against_measurements": {"summary": "Against measurements on amorphous metals, this method's mean error, and its root-mean-square error in a change, were: density 3% high and 9% (31 cases); Young's modulus 9% low and 17% (58 cases, and 2 with no value). Over amorphous materials of all sorts, they were 1% high and 2% for 50 bond lengths, and 1% high and 13% for 53 coordination numbers. No formation energy or thermal conductivity was compared. Magnetisations were compared almost only for alloys rich in Fe, Co and Ni. The spins start parallel, so a dilute alloy can keep a moment here and really be no ferromagnet, as Co₄₅Y₅₅ did, with 0.12 T. Moduli for which DFT relaxed the atoms under strain, as here, weren't compared with measurements. In those that were, a learned potential proposed how the atoms shift, which relaxes them less fully, and so gives stiffer values. So this record's method is probably further below measured moduli, on average, than that comparison shows.", "properties": {"density": {"bar": "missed, with an error in a change of 9%, against a bar of 5.5% and 80% for predicting no change", "least_change_taken_as_resolved": "10%"}, "Young's modulus": {"bar": "unchecked", "least_change_taken_as_resolved": "22%"}}}, "atoms_in_the_cell": {"Cu": 8, "Ti": 70, "Zr": 22}, "density_g_per_cm3": 5.35, "youngs_modulus_gpa": 70.289, "mean_coordination": 12.0, "mean_bond_length_angstrom": 2.931, "formation_energy_ev_per_atom": 0.107, "bulk_modulus_gpa": 104.276, "shear_modulus_gpa": 25.326, "failures": [], "structure_from_the_learned_potential": {"cubic_cell_side_angstrom": 12.224, "positions_angstrom": {"Cu": [[7.189, 1.582, 5.443], [4.046, 0.728, 3.052], [8.648, 9.711, 1.794], [10.775, 9.519, 6.754], [0.156, 3.454, 12.097], [11.621, 7.673, 2.652], [4.431, 2.954, 8.065], [2.335, 11.848, 1.693]], "Ti": [[0.822, 0.155, 9.892], [5.951, 1.969, 0.38], [11.032, 8.738, 0.256], [3.346, 9.839, 6.384], [3.118, 6.973, 6.207], [11.78, 5.004, 9.902], [0.748, 10.414, 11.816], [0.417, 0.902, 0.305], [7.919, 3.067, 1.953], [4.008, 6.918, 1.654], [3.636, 7.225, 11.105], [6.481, 1.061, 8.035], [6.745, 6.356, 6.281], [9.781, 6.937, 10.77], [10.725, 12.145, 8.379], [2.205, 3.45, 6.782], [8.21, 11.354, 9.196], [11.159, 2.137, 10.241], [7.974, 5.957, 8.69], [11.811, 3.371, 7.796], [12.218, 5.07, 3.718], [1.022, 8.105, 7.514], [5.432, 9.358, 10.623], [10.32, 11.802, 11.169], [11.266, 11.711, 5.604], [11.602, 5.949, 0.735], [0.802, 9.467, 5.139], [6.887, 4.181, 4.446], [4.728, 2.137, 10.339], [7.782, 11.947, 0.783], [4.456, 4.435, 11.986], [1.845, 5.147, 11.447], [1.844, 7.268, 3.7], [10.146, 9.565, 3.846], [9.418, 2.849, 4.181], [4.804, 6.652, 4.163], [3.152, 12.046, 11.278], [2.112, 5.781, 8.65], [2.74, 4.759, 4.397], [6.563, 1.073, 3.067], [4.818, 7.946, 8.135], [5.037, 11.594, 1.194], [7.032, 3.708, 7.377], [5.984, 11.956, 10.693], [2.926, 2.263, 0.455], [0.852, 10.725, 7.709], [4.684, 4.765, 6.205], [3.331, 9.547, 0.398], [11.523, 3.106, 2.168], [0.847, 9.866, 2.428], [8.274, 9.452, 11.426], [10.696, 11.128, 1.389], [1.951, 2.281, 3.062], [0.594, 5.685, 6.344], [5.638, 10.636, 8.017], [9.935, 1.462, 0.883], [2.017, 4.777, 1.793], [5.95, 9.016, 5.739], [10.761, 6.826, 7.971], [8.871, 8.067, 6.092], [6.068, 8.914, 1.166], [6.921, 10.556, 3.342], [12.129, 0.357, 3.015], [5.293, 11.683, 5.319], [8.969, 7.325, 1.127], [1.571, 7.523, 0.839], [11.154, 7.318, 5.138], [9.395, 3.853, 9.021], [6.832, 4.049, 10.506], [0.814, 1.07, 7.331]], "Zr": [[9.389, 4.323, 12.002], [3.913, 9.621, 3.381], [7.715, 8.659, 8.57], [0.56, 7.61, 10.455], [8.223, 11.081, 6.22], [9.226, 0.188, 3.558], [4.394, 2.045, 5.531], [9.375, 1.773, 6.923], [3.418, 0.319, 8.192], [1.944, 2.822, 9.765], [6.625, 5.51, 1.518], [6.693, 6.941, 11.231], [2.11, 12.085, 4.84], [9.409, 5.475, 3.194], [10.809, 9.507, 9.44], [9.59, 4.955, 6.201], [4.94, 5.348, 9.117], [7.438, 7.648, 3.635], [8.192, 1.646, 10.538], [2.766, 9.625, 9.541], [12.13, 2.455, 5.066], [4.688, 3.465, 2.664]]}}, "structure_relaxed_by_dft": {"cubic_cell_side_angstrom": 12.211, "positions_angstrom": {"Cu": [[7.186, 1.566, 5.408], [4.08, 0.734, 2.876], [8.881, 9.476, 1.919], [10.908, 9.686, 6.847], [0.268, 3.339, 12.018], [11.04, 7.635, 2.594], [4.606, 2.982, 8.088], [2.249, 11.829, 1.672]], "Ti": [[1.121, 0.535, 9.823], [5.972, 1.893, 0.361], [10.934, 8.593, 0.149], [3.521, 9.808, 6.383], [3.063, 7.084, 6.16], [11.601, 5.218, 9.914], [0.629, 10.419, 11.21], [0.403, 0.757, 0.268], [7.86, 3.062, 1.937], [3.682, 6.994, 1.903], [3.643, 7.106, 11.417], [6.54, 1.027, 7.985], [7.123, 6.348, 6.103], [9.443, 6.835, 10.804], [10.965, 12.166, 8.527], [2.245, 3.634, 6.608], [8.404, 11.323, 8.999], [11.101, 2.225, 10.262], [7.773, 5.921, 8.692], [12.098, 3.483, 7.943], [0.165, 5.249, 3.371], [0.759, 8.191, 7.501], [5.304, 9.418, 11.382], [10.261, 11.738, 11.137], [11.192, 11.875, 5.716], [11.444, 5.713, 0.589], [0.97, 9.928, 5.385], [6.938, 4.127, 4.439], [4.716, 1.819, 10.289], [7.757, 11.81, 0.691], [4.38, 4.223, 11.861], [1.749, 5.334, 11.292], [1.55, 7.666, 4.007], [10.449, 9.722, 4.096], [9.326, 2.601, 4.182], [5.066, 7.061, 4.137], [3.19, 11.674, 11.132], [1.998, 5.959, 8.545], [2.864, 5.138, 4.194], [6.621, 0.94, 2.936], [5.165, 7.77, 7.618], [5.024, 11.515, 1.038], [7.088, 3.635, 7.25], [6.124, 11.734, 10.474], [2.953, 2.029, 0.437], [1.039, 10.726, 8.105], [4.782, 4.908, 6.197], [2.842, 9.468, 0.49], [11.462, 3.011, 2.112], [0.706, 9.94, 2.665], [8.2, 9.301, 11.619], [10.779, 11.029, 1.339], [1.833, 2.576, 3.115], [0.51, 5.767, 6.205], [5.688, 10.635, 7.88], [9.84, 1.393, 0.854], [2.082, 4.644, 1.494], [6.135, 9.188, 5.514], [10.612, 6.769, 7.917], [8.742, 8.431, 6.629], [6.03, 8.46, 1.686], [6.92, 10.447, 3.21], [12.096, 0.463, 3.138], [5.354, 11.741, 5.211], [8.79, 6.917, 1.112], [1.186, 7.371, 1.161], [10.961, 7.418, 5.283], [9.414, 3.873, 8.925], [6.687, 3.858, 10.239], [0.903, 1.067, 7.148]], "Zr": [[9.146, 4.223, 11.876], [3.756, 9.784, 3.373], [7.275, 8.663, 9.093], [0.664, 7.736, 10.468], [8.256, 11.258, 6.079], [9.285, 0.028, 3.431], [4.427, 2.165, 5.544], [9.478, 1.774, 7.004], [3.525, 0.299, 8.01], [2.211, 3.039, 9.78], [6.242, 5.492, 1.83], [6.542, 6.693, 11.399], [2.301, 0.105, 4.719], [9.541, 5.099, 3.108], [10.436, 9.259, 9.44], [9.658, 4.834, 6.141], [4.749, 5.441, 9.149], [8.167, 7.718, 3.865], [8.218, 1.593, 10.41], [3.209, 9.196, 9.297], [12.034, 2.754, 5.03], [4.618, 3.294, 2.698]]}}, "run_times": ["tight r²SCAN relaxation in our DFT code, 6 runs (100 atoms): 103 to 229 s each on 16 vCPUs (AMD EPYC, Intel Xeon).", "r²SCAN relaxations in our DFT code at a strain of each sign, 23 runs (100 atoms): 111 to 336 s each on 16 vCPUs (AMD EPYC, Intel Xeon)."]}